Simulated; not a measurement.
{"formula": "Pb4MgSe5", "space_group": "R-3m", "property": "band gap", "method": {"name": "HSE06, without phonons or spin–orbit coupling, but for the values that name the coupling", "program": "dft", "known_error": "In our tests on 56 compounds of Tl, Pb or Bi, HSE06 without spin–orbit coupling missed the measured gap by 0.5 eV on average, and was usually too wide."}, "notes": ["The change that spin–orbit coupling makes to the gap is from HSE06 made self-consistent with it.", "The gap with the coupling is the one to compare with measurement.", "In our tests on 16 gaps under 4 eV, HSE06 with the coupling was 0.2 eV narrower than measured on average, and it can be 1 eV narrower in an ionic crystal.", "Coordinates of k are in the reciprocal axes of the conventional cell.", "The remaining notes are on the crystal's structure and ground state.", "The ground state's two gaps alone don't show whether spin–orbit coupling has inverted the bands."], "caution": "Some of these results are doubtful; see the notes after them.", "values": {"band_gap_eV": 0.65, "gap_type": "indirect", "valence_top_at": "Γ", "conduction_bottom_at": "zone-boundary point k = (0.5, 0, 0.5)", "least_direct_gap_eV": 0.83, "least_direct_gap_at": "Γ", "band_gap_with_spin_orbit_eV": 0.23, "least_direct_gap_with_spin_orbit_eV": 0.31}, "structure": {"cell": {"a": 4.237, "c": 52.553}, "sites": [["Pb", "6c", 0, 0, 0.2013], ["Pb", "6c", 0, 0, 0.3962], ["Mg", "3a", 0, 0, 0], ["Se", "3b", 0, 0, 0.5], ["Se", "6c", 0, 0, 0.0974], ["Se", "6c", 0, 0, 0.3062]], "relaxed_in": "r²SCAN+rVV10", "starting_structure": "a calculated one from the Alexandria database"}, "ground_state": {"method": "r²SCAN+rVV10", "program": "dft", "energy_above_hull_meV_per_atom": 32, "band_gap_eV": 0.49, "band_gap_with_spin_orbit_eV": 0.1, "magnetic_order": "none"}, "notes_on_the_results": {"notes": ["In so narrow a gap the coupling may have inverted the bands, which this calculation doesn't check."]}, "run_times": {"this_property": ["HSE06 single point with band energies (10 atoms, 64 k-points, bands at 4 k-points): 54 s on 16 vCPUs (Intel Xeon).", "HSE06+SOC single point with band energies, 3 runs (10 atoms, 64 k-points): from 3.4 min (bands at 1 k-point) to 6.3 min (bands at 3 k-points) on 32 vCPUs (Intel Xeon), summing to 15 min.", "Together these used 8.1 vCPU-hours."]}}